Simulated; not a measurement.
{"title": "Diffusion of La through TiB₂, by Ti vacancies", "series": ["Guests in TiB₂, on the Ti site", "La in conducting borides, oxides and phosphides, on a metal's site"], "method": "Plane-wave PAW DFT in our DFT code, in a neutral periodic cell of the ideal crystal, of fixed size, at 0 K, with no zero-point energy or spin–orbit coupling. The learned potential PET-OMat-S 1.0 proposed starting structures, and gives none of the values. r²SCAN relaxed them with quicker settings: a 2×2×2 k-mesh, a smearing of 0.2 eV, coarser grids, larger cores for a host's late metals, and plane waves that fade out around 390 eV. r²SCAN's energies are single points at those structures, on a 6×6×5 mesh (interpolated from a coarser one) with that cutoff at 390 eV and a search for lower electronic and magnetic states, and are extrapolated from a smearing of 0.1 eV to none. PBEsol, RPBE and optB86b-vdW gave single points on the coarse mesh, with spin only where r²SCAN has moments and with those structures stretched to each one's own lattice, and take r²SCAN's correction for the mesh.", "search": "The potential found 14 forms and tried 82 paths between them. r²SCAN then made 17 relaxations, screened the saddles that could matter by single points, and made 9 climbing-image elastic bands, from bent starts. No saddle's vibrations were calculated. The search allows one vacancy, within 5.5 Å of the guest, and at most one host atom on a wrong site, so it leaves out clusters of vacancies. This is diffusion through the perfect lattice, while in a real film grain boundaries are often much faster.", "definitions": "The migration barrier is the highest saddle of the lowest path found on which the guest can travel without end, over the defect's lowest form. The pair has to travel as a whole, so the vacancy must also get round the guest, or leave it and come back. A binding energy is positive where the two attract. The activation energies are the highest saddle over the lone guest on its site, with and without the cost of making the vacancy, and hold at low temperature while few guests are paired. But where a vacancy costs less than the binding energy, most guests on these sites are paired in equilibrium, so the one with equilibrium vacancies counts from the pair, and equals the migration barrier. Clusters aren't allowed for. A guest that prefers another sort of site has to pay that difference too. A removed host atom goes to a reservoir at either of two limits. Each is where the host meets that pure element (hexagonal close-packed Ti; α-rhombohedral B) or, if that comes first, where the other element's vacancies cost nothing. Each method has its own limits, which are named as in r²SCAN. These are outer bounds, which ignore antisites, the host's other compounds and any that the guest would form. A relaxation volume is by how much the defect would swell the crystal at a fixed shape (which the bulk modulus also assumes), and directions are on the conventional cell's three axes.", "known_errors": "Against measurements, the main method's activation energies with equilibrium vacancies, taken at a pure element's chemical potential or midway between the two and not at these records' narrower limits, were 51% off on average (2.25 eV, and at worst 101% too high, for Mo in MoSi₂) for 10 cases in TiC, ZrC, NbC, NiAl, MoSi₂, TiSi₂, CoSi₂ and TiN, and 9 were too high. That misses our mark for the values. The other functionals erred alike. The cell's size and the search's limits explain a part. The rest, which wasn't tested, is probably that real samples are off stoichiometry, and diffuse by clusters of defects or along boundaries. So diffusion in a real film may be many decades faster. The barrier wasn't checked apart from the other terms. In tests, a final mesh 1.6 times as dense moved 9 barriers by 0.01 eV on average (0.4% of their size, and 0.03 eV at most), and 21 vacancies' formation energies by 0.03 eV on average (1.4% of their size, and 0.13 eV at most). Cells of twice the size moved 14 barriers by 0.09 eV on average (3.0% of their size, and 0.39 eV at most), and 12 vacancies' formation energies by 0.07 eV on average (2.3% of their size, and 0.29 eV at most). VASP in our DFT code's place moved 7 barriers by 0.01 eV on average (0.3% of their size, and 0.02 eV at most), and 4 vacancies' formation energies by 0.01 eV on average (0.3% of their size, and 0.02 eV at most). The search can miss a lower path or form. Of 53 routes that a test searched again, twice as hard and with other potentials, 4 ended with a saddle or a resting form over 0.1 eV lower, and 2 with one that much higher, by up to 23% of the barrier. Binding energies are less sure in proportion. The denser mesh moved 7 of them by 0.03 eV on average (9% of their size, and 0.06 eV at most), and the larger cells moved 10 by 0.04 eV (10%, and 0.14 eV at most).", "host": {"name": "TiB₂", "structure": "AlB₂ type", "space_group": "P6/mmm (191)", "r²SCAN lattice constants, Å": [3.025, 3.025, 3.222], "r²SCAN bulk modulus, GPa": 263, "supercell": "192 sites, at least 12.1 Å from their images", "formation energy, eV per atom": {"r²SCAN": -1.12, "PBEsol": -1.13, "RPBE": -1.04, "optB86b-vdW": -1.1}, "r²SCAN mean Bader charges, e": {"Ti": 1.54, "B": -0.77}, "r²SCAN chemical potentials, in eV from the pure elements'": {"Ti-rich": {"Ti": 0.0, "B": -1.68}, "B-rich": {"Ti": -3.36, "B": 0.0}}}, "values": {"migration barrier, eV": {"r²SCAN": 5.81, "PBEsol": 5.95, "RPBE": 5.52, "optB86b-vdW": 5.71}, "vacancy's formation energy, eV": {"against pure Ti": {"r²SCAN": 5.19, "PBEsol": 5.6, "RPBE": 4.92, "optB86b-vdW": 5.27}, "Ti-rich": {"r²SCAN": 5.19, "PBEsol": 5.6, "RPBE": 4.92, "optB86b-vdW": 5.27}, "B-rich": {"r²SCAN": 1.82, "PBEsol": 2.21, "RPBE": 1.81, "optB86b-vdW": 1.98}}, "activation energy with equilibrium vacancies, eV": {"Ti-rich": {"r²SCAN": 10.62, "PBEsol": 11.19, "RPBE": 10.13, "optB86b-vdW": 10.65}, "B-rich": {"r²SCAN": 7.26, "PBEsol": 7.8, "RPBE": 7.02, "optB86b-vdW": 7.36}}, "binding energy of the lowest pair, eV": {"r²SCAN": 0.37, "PBEsol": 0.36, "RPBE": 0.31, "optB86b-vdW": 0.34}, "activation energy at a fixed concentration of vacancies, eV": {"r²SCAN": 5.43, "PBEsol": 5.59, "RPBE": 5.21, "optB86b-vdW": 5.37}, "r²SCAN binding energy of a pair 5.24 Å apart, partly with the quicker settings, eV": -0.13, "the path's highest hop that moves the guest": {"in which": "the guest moves 2.58 Å", "its top over the lowest pair, eV": {"r²SCAN": 2.26, "PBEsol": 2.33, "RPBE": 2.38, "optB86b-vdW": 2.27}}, "directions": "That barrier is for travel within the (0 0 1) plane or any equivalent. A vacancy that goes further than 5.5 Å from the guest wasn't tried, and might open more directions at that barrier.", "migration barrier in all three dimensions (an upper bound), eV": {"r²SCAN": 8.27, "PBEsol": 8.38, "RPBE": 7.84, "optB86b-vdW": 8.15}, "agreement": "r²SCAN, PBEsol, RPBE and optB86b-vdW put the migration barrier from 5.52 to 5.95 eV, a spread of 7% of r²SCAN's value."}, "rates": {"about": "Each is log₁₀ of a rate in s⁻¹, as ν exp(−E/kT) with that functional's energy. ν is 8.1 THz, the frequency in a sine-shaped well of the limiting hop's r²SCAN height, length and mass. That leaves out the entropy and the number of equivalent hops, which can add two or more decades, and an error of 0.1 eV is 0.75 decades at 400 °C.", "one pair's passages over the highest saddle": {"100 °C": {"r²SCAN": -65.5, "PBEsol": -67.4, "RPBE": -61.6, "optB86b-vdW": -64.2}, "400 °C": {"r²SCAN": -30.6, "PBEsol": -31.6, "RPBE": -28.4, "optB86b-vdW": -29.8}, "800 °C": {"r²SCAN": -14.4, "PBEsol": -15.0, "RPBE": -13.0, "optB86b-vdW": -13.9}}}, "the lowest form, in r²SCAN": {"form": "The guest is on a site of Ti, 0.22 Å from its centre. Empty site: Ti (2.8 Å from the guest).", "guest's nearest atoms' distances, Å": {"B": [2.46, 2.46, 2.46, 2.46, 2.53, 2.53, 2.53, 2.53, 2.59, 2.59, 2.59, 2.59], "Ti": [2.97, 2.97, 3.15, 3.15]}, "guest's Bader charge, e": 1.21, "guest's Bader volume, Å³": 15.6, "guest's moment, μB": 0.0, "relaxation volume, Å³": 15.7, "atoms around the guest (x y z from it, Å)": "B 1.32 -0.92 -1.86; B 1.32 -0.92 1.86; B 1.32 0.93 -1.86; B 1.32 0.93 1.86; B -0.21 -1.80 1.76; B -0.21 -1.80 -1.76; B -0.21 1.80 -1.76; B -0.21 1.80 1.76; B -1.75 -0.89 -1.70; B -1.75 -0.89 1.70; B -1.75 0.89 1.70; B -1.75 0.89 -1.70; Ti 1.31 -2.67 0.00; Ti 1.31 2.67 0.00; Ti -1.73 -2.63 0.00; Ti -1.73 2.63 0.00; Ti -3.25 0.00 0.00; Ti -0.22 0.00 -3.30; Ti -0.22 0.00 3.30"}, "the highest saddle, in r²SCAN": {"on a hop in which": "an atom of Ti moves 2.96 Å", "that atom's nearest atoms' distances, Å": {"B": [2.1, 2.1, 2.11, 2.11], "Ti": [2.62]}, "guest's nearest atoms' distances, Å": {"B": [2.48, 2.48, 2.48, 2.48, 2.52, 2.52, 2.53, 2.53, 2.57, 2.57, 2.57, 2.57], "Ti": [2.99, 2.99, 3.12, 3.13, 3.2]}, "guest's Bader charge, e": 1.2, "guest's Bader volume, Å³": 15.4, "guest's moment, μB": 0.0, "relaxation volume, Å³": 22.1, "atoms around the guest (x y z from it, Å)": "B 1.38 0.91 -1.85; B 1.38 0.91 1.85; B 1.41 -0.93 -1.82; B 1.41 -0.93 1.82; B -0.16 1.80 -1.76; B -0.16 1.80 1.76; B -0.15 -1.81 -1.76; B -0.15 -1.81 1.76; B -1.70 -0.90 -1.71; B -1.70 -0.90 1.71; B -1.70 0.89 -1.71; B -1.70 0.89 1.71; Ti 1.37 2.66 0.00; Ti 1.29 -2.70 0.00; Ti -1.67 2.64 0.00; Ti -1.68 -2.64 0.00; Ti -3.20 0.00 0.00; Ti -0.17 0.00 -3.30; Ti -0.17 0.00 3.30"}, "path": {"about": "Energies here are r²SCAN's with the quicker settings, over form A, which is the lowest with the final ones. These hops can be repeated without end, and each round advances the guest by 1.51 Å along [0 1 0] on average.", "forms": {"A": {"energy, eV": 0.0, "form": "The guest is on a site of Ti, 0.22 Å from its centre. Empty site: Ti (2.8 Å from the guest)."}, "B": {"energy, eV": 0.5, "form": "The guest is on a site of Ti, 0.0 Å from its centre. Empty site: Ti (5.2 Å from the guest)."}}, "hops": [{"from": "A", "to": "B", "in which": "an atom of Ti moves 2.96 Å", "top, eV": 5.77}, {"from": "B", "to": "A", "in which": "an atom of Ti moves 2.96 Å", "top, eV": 5.77}, {"from": "A", "to": "A", "in which": "the guest moves 2.58 Å", "top, eV": 2.27}]}, "run_times": ["r²SCAN relaxation of the perfect supercell, in our DFT code (192 atoms): 76 s on 16 vCPUs (AMD EPYC).", "r²SCAN single points at the full cutoff, on the fine mesh with a search for lower electronic states, and on the coarse mesh, in our DFT code, 2 runs (191 to 192 atoms): 804 to 831 s each on 16 vCPUs (AMD EPYC, Intel Xeon).", "single points in PBEsol, RPBE, optB86b-vdW, in our DFT code, 2 runs (191 to 192 atoms): 163 to 170 s each on 8 vCPUs (AMD EPYC).", "relaxations of a reference crystal or molecule in each functional, in our DFT code, 8 runs (2 to 36 atoms): 6 to 49 s each on 8 vCPUs (AMD EPYC).", "a search for forms and paths with the learned potential PET-OMat-S 1.0, which only proposes structures (191 atoms): 2,858 s on 8 vCPUs (Intel Xeon).", "a stretch of the search for the lowest path, which is many r²SCAN relaxations and elastic bands, in our DFT code (191 atoms): 312 s on one H100.", "r²SCAN single points at the full cutoff, on the fine mesh with a search for lower electronic states, and on the coarse mesh, in our DFT code, 6 runs (191 to 192 atoms): 32 to 35 s each on one H100.", "single points in PBEsol, RPBE, optB86b-vdW, in our DFT code, 2 runs (191 to 192 atoms): 16 to 38 s each on one H100.", "a search for single sites' forms with the learned potential PET-OMat-S 1.0, which only proposes structures, 2 runs (191 to 192 atoms): 107 to 612 s each on 4 vCPUs (AMD EPYC).", "r²SCAN relaxations of one site, in our DFT code, 2 runs (191 to 192 atoms): 74 to 133 s each on 8 vCPUs (AMD EPYC, AMD EPYC 9755)."]}